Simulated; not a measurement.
{"formula": "NaZn(CO3)(OH)", "space_group": "Pc", "property": "Raman spectrum", "method": {"name": "harmonic modes at Γ, from force constants, Born charges and Raman tensors by perturbation theory in r²SCAN, with Placzek's formula for a powder's areas at 532 nm and 300 K, off resonance", "program": "The DFT code, with our own scripts for the modes, their symmetries and their areas", "known_error": "In our tests on 40 insulators, half of 110 measured Raman lines were met within 1.4%, and nine in ten within 7%; the line of largest area was the one that is measured strongest in 8 of 10 crystals (whose spectra we took from memory), and no efficiency was set against a measured one."}, "notes": ["Strongest means of largest area. Widths aren't calculated, and a narrow line may stand taller.", "Only a few kinds of bond are examined in naming a mode's motion, so it may also stretch others.", "The remaining notes are on the crystal's structure and ground state.", "The gap in r²SCAN is typically 20 to 30% too narrow, by our tests."], "values": {"lines_allowed_by_symmetry": 45, "strongest_line_cm-1": 3361, "strongest_line_percent_of_area": 22, "strongest_line_efficiency_1e-9_per_cm_per_sr": 46, "total_efficiency_1e-9_per_cm_per_sr": 210, "lines": [{"frequency_cm-1": 58, "symmetry": "A″", "area_percent_of_strongest": 12, "kinetic_energy_and_motion": "Zn 63%, O 26%"}, {"frequency_cm-1": 71, "symmetry": "A′", "area_percent_of_strongest": 8, "kinetic_energy_and_motion": "Zn 41%, O 30%, Na 26%"}, {"frequency_cm-1": 101, "symmetry": "A″", "area_percent_of_strongest": 8, "kinetic_energy_and_motion": "O 45%, Na 41%"}, {"frequency_cm-1": 102, "symmetry": "A′", "area_percent_of_strongest": 27, "kinetic_energy_and_motion": "O 49%, Zn 24%, Na 24%"}, {"frequency_cm-1": 107, "symmetry": "A″", "area_percent_of_strongest": 16, "kinetic_energy_and_motion": "O 62%, Na 22%"}, {"frequency_cm-1": 120, "symmetry": "A′", "area_percent_of_strongest": 7, "kinetic_energy_and_motion": "Zn 40%, O 35%, Na 17%"}, {"frequency_cm-1": 122, "symmetry": "A″", "area_percent_of_strongest": 7, "kinetic_energy_and_motion": "Zn 56%, O 29%"}, {"frequency_cm-1": 133, "symmetry": "A′", "area_percent_of_strongest": 8, "kinetic_energy_and_motion": "Na 52%, O 37%"}, {"frequency_cm-1": 143, "symmetry": "A″", "area_percent_of_strongest": 18, "kinetic_energy_and_motion": "O 54%, Na 33%"}, {"frequency_cm-1": 144, "symmetry": "A′", "area_percent_of_strongest": 12, "kinetic_energy_and_motion": "O 65%, Zn 17%"}, {"frequency_cm-1": 158, "symmetry": "A″", "area_percent_of_strongest": 14, "kinetic_energy_and_motion": "O 56%, Na 39%"}, {"frequency_cm-1": 170, "symmetry": "A′", "area_percent_of_strongest": 20, "kinetic_energy_and_motion": "O 67%, Na 27%; turns CO₃ groups"}, {"frequency_cm-1": 187, "symmetry": "A″", "area_percent_of_strongest": 5, "kinetic_energy_and_motion": "O 52%, Zn 28%"}, {"frequency_cm-1": 196, "symmetry": "A′", "area_percent_of_strongest": 6, "kinetic_energy_and_motion": "O 53%, Na 44%"}, {"frequency_cm-1": 198, "symmetry": "A″", "area_percent_of_strongest": 1, "kinetic_energy_and_motion": "Na 46%, O 40%"}, {"frequency_cm-1": 205, "symmetry": "A′", "area_percent_of_strongest": 1, "kinetic_energy_and_motion": "Na 53%, O 30%"}, {"frequency_cm-1": 215, "symmetry": "A″", "area_percent_of_strongest": 5, "kinetic_energy_and_motion": "O 46%, Na 42%"}, {"frequency_cm-1": 243, "symmetry": "A′", "area_percent_of_strongest": 3, "kinetic_energy_and_motion": "O 69%, Zn 16%"}, {"frequency_cm-1": 279, "symmetry": "A′", "area_percent_of_strongest": 6, "kinetic_energy_and_motion": "O 68%, Zn 18%"}, {"frequency_cm-1": 287, "symmetry": "A″", "area_percent_of_strongest": 4, "kinetic_energy_and_motion": "O 73%, Na 20%; shifts OH groups"}, {"frequency_cm-1": 319, "symmetry": "A″", "area_percent_of_strongest": "<1", "kinetic_energy_and_motion": "O 72%; shifts CO₃ groups"}, {"frequency_cm-1": 328, "symmetry": "A″", "area_percent_of_strongest": "<1", "kinetic_energy_and_motion": "O 71%, Zn 22%; stretches Zn–O"}, {"frequency_cm-1": 343, "symmetry": "A′", "area_percent_of_strongest": 26, "kinetic_energy_and_motion": "O 85%; turns CO₃ groups"}, {"frequency_cm-1": 423, "symmetry": "A′", "area_percent_of_strongest": 18, "kinetic_energy_and_motion": "O 82%; shifts OH groups"}, {"frequency_cm-1": 430, "symmetry": "A″", "area_percent_of_strongest": 2, "kinetic_energy_and_motion": "O 81%; shifts OH groups"}, {"frequency_cm-1": 539, "symmetry": "A′", "area_percent_of_strongest": "<1", "kinetic_energy_and_motion": "O 77%, Zn 17%; shifts OH groups"}, {"frequency_cm-1": 541, "symmetry": "A″", "area_percent_of_strongest": 3, "kinetic_energy_and_motion": "O 77%, Zn 17%; shifts OH groups"}, {"frequency_cm-1": 709, "symmetry": "A′", "area_percent_of_strongest": 6, "kinetic_energy_and_motion": "O 89%; bends CO₃ groups"}, {"frequency_cm-1": 716, "symmetry": "A″", "area_percent_of_strongest": 2, "kinetic_energy_and_motion": "O 89%; bends CO₃ groups"}, {"frequency_cm-1": 726, "symmetry": "A′", "area_percent_of_strongest": 2, "kinetic_energy_and_motion": "O 94%; bends CO₃ groups"}, {"frequency_cm-1": 732, "symmetry": "A″", "area_percent_of_strongest": "<1", "kinetic_energy_and_motion": "O 94%; bends CO₃ groups"}, {"frequency_cm-1": 831, "symmetry": "A′", "area_percent_of_strongest": "<1", "kinetic_energy_and_motion": "C 76%, O 21%; bends CO₃ groups"}, {"frequency_cm-1": 831, "symmetry": "A″", "area_percent_of_strongest": "<1", "kinetic_energy_and_motion": "C 77%, O 21%; bends CO₃ groups"}, {"frequency_cm-1": 887, "symmetry": "A″", "area_percent_of_strongest": 2, "kinetic_energy_and_motion": "H 90%; turns OH groups"}, {"frequency_cm-1": 887, "symmetry": "A′", "area_percent_of_strongest": 4, "kinetic_energy_and_motion": "H 89%; turns OH groups"}, {"frequency_cm-1": 1034, "symmetry": "A″", "area_percent_of_strongest": 4, "kinetic_energy_and_motion": "H 89%; turns OH groups"}, {"frequency_cm-1": 1034, "symmetry": "A′", "area_percent_of_strongest": 1, "kinetic_energy_and_motion": "H 91%; turns OH groups"}, {"frequency_cm-1": 1082, "symmetry": "A″", "area_percent_of_strongest": "<1", "kinetic_energy_and_motion": "O 95%; stretches C–O symmetrically"}, {"frequency_cm-1": 1088, "symmetry": "A′", "area_percent_of_strongest": 50, "kinetic_energy_and_motion": "O 98%; stretches C–O symmetrically"}, {"frequency_cm-1": 1419, "symmetry": "A′", "area_percent_of_strongest": "<1", "kinetic_energy_and_motion": "C 74%, O 24%; stretches C–O antisymmetrically"}, {"frequency_cm-1": 1471, "symmetry": "A″", "area_percent_of_strongest": 1, "kinetic_energy_and_motion": "C 73%, O 26%; stretches C–O antisymmetrically"}, {"frequency_cm-1": 1485, "symmetry": "A′", "area_percent_of_strongest": 4, "kinetic_energy_and_motion": "C 73%, O 27%; stretches C–O antisymmetrically"}, {"frequency_cm-1": 1526, "symmetry": "A″", "area_percent_of_strongest": 6, "kinetic_energy_and_motion": "C 71%, O 28%; stretches C–O antisymmetrically"}, {"frequency_cm-1": 3361, "symmetry": "A′", "area_percent_of_strongest": 100, "kinetic_energy_and_motion": "H 94%; stretches O–H"}, {"frequency_cm-1": 3388, "symmetry": "A″", "area_percent_of_strongest": 41, "kinetic_energy_and_motion": "H 94%; stretches O–H"}], "optical_modes_by_where_symmetry_allows_them": {"Raman and infrared": "22A′ + 23A″"}, "mean_electronic_permittivity": 2.58}, "structure": {"cell": {"a": 3.36, "b": 5.452, "c": 9.245, "beta": 98.29}, "sites": [["Na", "2a", 0, 0.1647, 0], ["Zn", "2a", 0.4215, 0.3421, 0.3855], ["H", "2a", 0.8173, 0.0871, 0.2593], ["C", "2a", 0.4619, 0.2862, 0.6756], ["O", "2a", 0.3901, 0.4725, 0.5891], ["O", "2a", 0.4553, 0.313, 0.8143], ["O", "2a", 0.5397, 0.0774, 0.6235], ["O", "2a", 0.907, 0.1859, 0.3466]], "relaxed_in": "r²SCAN", "starting_structure": "a calculated one from the Open Quantum Materials Database"}, "ground_state": {"method": "r²SCAN", "program": "dft", "energy_above_hull_meV_per_atom": 0, "magnetic_order": "none"}, "notes_on_the_results": {"notes": ["In the vibration at 3361 cm⁻¹, with the largest move of an atom taken as 0.1 Å, the first-order changes of length include +0.11 Å for O–H (0.98 Å long).", "For the three strongest lines, the sites with at least 15% of the kinetic energy are: H (94%) in the A′ line at 3361 cm⁻¹; O2 (34%), O1 (33%) and O3 (31%) in the A′ line at 1088 cm⁻¹; H (94%) in the A″ line at 3388 cm⁻¹. An element's sites are numbered in the structure's order.", "Polar modes are given at their transverse frequencies, with only the Raman area that is scattered within about 15 cm⁻¹ of those. Their longitudinal and oblique waves scatter at other frequencies, up to 3417 cm⁻¹, and are left out of the lines, the total and the shares.", "A separate calculation of its harmonic spectrum, by frozen waves, found no imaginary mode at its own wavevectors."]}, "run_times": {"this_property": ["r²SCAN DFPT Γ-point phonons, permittivity and Born charges with their ground state (16 atoms, 60 k-points, further k-points of its own for the field's response): 42 s on 16 vCPUs (AMD EPYC).", "r²SCAN DFPT Raman tensors and χ⁽²⁾ with their ground state (16 atoms, 30 k-points, 105-point k-mesh for the density and further k-points of its own for the field's response): 24 s on 16 vCPUs (AMD EPYC).", "Together these used 18 vCPU-minutes."]}}